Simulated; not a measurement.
{"formula": "Zn2Si2SbAs3", "space_group": "C2", "property": "self-trapping of a carrier as a small polaron", "of": {"carrier": "hole"}, "method": {"name": "r²SCAN supercell at one k-point, searched from several distortions in PBEsol, with the carrier's self-interaction avoided by taking its energy from an orbital of the distorted, neutral cell and its forces from a run with a twentieth of it", "program": "VASP 6.6.1, with our DFT code for the permittivities", "known_error": "In 34 cases in oxides and halides, of which only three were free holes, it agreed with measurement on whether a carrier traps itself."}, "notes": ["A starting distortion around a single atom was calculated for As and Sb, and for no other element. The valence-band top is mixed with Zn's 3d levels, which r²SCAN puts too high. That favours a free hole, so a hole that would trap itself may have been missed.", "Only a few of the crystal's bonds and sites were distorted, so a trap elsewhere isn't ruled out.", "The values leave out spin–orbit coupling."], "caution": "The crystal's structure or ground state is in some doubt; see the notes after the results.", "values": {"trapping_energy_eV": 0.0}, "structure": {"cell": {"a": 12.498, "b": 5.71, "c": 5.738, "beta": 116.67}, "sites": [["Zn", "4c", 0.1306, 0, 0.8673], ["Si", "4c", 0.1291, 0.5255, 0.3906], ["Sb", "2a", 0, 0.2702, 0], ["As", "2b", 0, 0.755, 0.5], ["As", "4c", 0.2499, 0.2658, 0.7359]], "relaxed_in": "r²SCAN", "starting_structure": "a calculated one, made by putting other elements into a structure from the Materials Project or the Crystallography Open Database and relaxing it with the learned potential PET-OMat"}, "ground_state": {"method": "r²SCAN", "program": "our DFT code", "energy_above_hull_meV_per_atom": 32, "magnetic_order": "none"}, "notes_on_the_results": {"notes": ["The supercell has 48 atoms, and its images lie 10.6 Å apart. In that cell, at one mean-value k-point, away from Γ, VASP relaxed three starting distortions with PBEsol, in which none bound the hole, and then the likeliest of them with r²SCAN. In r²SCAN, at that k-point, the undistorted cell's highest filled orbital is 47% on As, 28% on Sb, 18% on Zn and 7% on Si, counting only what lies within spheres about the atoms.", "No self-trapped hole was found. From the likeliest starting structure it spread too far to count as localised in both functionals, even when the forces that it exerts on the atoms were artificially increased. So the trapping energy is given as 0. A large polaron, wider than the cell, isn't ruled out.", "The remaining notes are on the crystal's structure and ground state.", "Without spin–orbit coupling, a narrow gap in r²SCAN of a compound of Sb, Te, Hg or Tl can be too wide as well as too narrow."]}, "run_times": {"this_property": ["Our DFT code, r²SCAN single point (8 atoms, 48 k-points): 6 s on 4 vCPUs (AMD EPYC 9R45).", "Our DFT code, r²SCAN DFPT Γ-point phonons, permittivity and Born charges with their ground state (8 atoms, 128 k-points, 432-point k-mesh for the density and further k-points of its own for the field's response): 4.8 min on 16 vCPUs (AMD EPYC)."]}}